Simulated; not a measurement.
{"formula": "VPd3", "space_group": "Pm-3m", "property": "surface energy and work function", "of": {"face": "(1 0 0)", "terminations": ["VPd, with 2 Pd at 1.94 Å beneath it as cut", "2 Pd, with VPd at 1.94 Å beneath it as cut"]}, "method": {"name": "r²SCAN on a slab", "program": "dft", "known_error": "In our r²SCAN tests on four faces of Fe and Ni, work functions were 0.25 to 1.0 eV too low, and Fe's mean surface energy matched measurement; other magnets' are untested."}, "notes": ["The slab was started in the crystal's magnetic order, and no other was tried at the face.", "The surface stress is rough: in our test on one face of a metal, it went from 0.8 to 1.9 N/m with the mesh and the thickness.", "The moments are sizes, for each element's outermost atoms, however deep those lie. Each is within a sphere whose radius is about 0.4 of its atom's shortest bond, so a change in that bond at the face changes the value by that alone.", "The cut breaks 26.6 Pd–Pd (2.74 Å) and 26.6 V–Pd (2.74 Å) bonds per nm², for the two new faces together.", "The slab's two sides differ, so its energy and stress are their means, and any pair of numbers is in the order of the terminations.", "The slab is bare and stoichiometric. A learned potential (PET-OMat) chose its cut and starting positions, from which r²SCAN relaxed it, with its middle held. A reconstruction may have been missed, and no other thickness was tried.", "The remaining notes are on the crystal's structure and ground state.", "r²SCAN can give a metal moments that are too large, or that the real one lacks, and can choose the wrong order."], "caution": "Some of these results are doubtful; see the notes after them.", "values": {"mean_surface_energy_J_per_m2": 1.81, "work_function_eV": [4.41, 4.65], "mean_tensile_surface_stress_averaged_over_directions_N_per_m": 2.2, "outer_atoms_move_out_from_slab_middle_A": [{"V": -0.06, "Pd": 0.06}, {"Pd": -0.04}], "moment_within_spheres_of_topmost_atoms_μB": [{"V": 2.26}, {"V": 1.61}], "their_moment_within_spheres_in_the_crystal_μB": [{"V": 1.86}, {"V": 1.86}]}, "structure": {"cell": {"a": 3.877}, "sites": [["V", "1a", 0, 0, 0], ["Pd", "3c", 0, 0.5, 0.5]], "relaxed_in": "r²SCAN", "starting_structure": "a calculated one from the Materials Project", "slab": {"atoms": 24, "thickness_A": 11.6, "surface_cell": {"a": 5.48, "b": 5.48, "gamma": 90.0}}}, "ground_state": {"method": "r²SCAN", "program": "dft", "energy_above_hull_meV_per_atom": 0, "magnetic_order": "antiferromagnetic"}, "notes_on_the_results": {"notes": ["The crystal itself has a stress across the face that comes to 0.4 N/m, so the surface stress may be off by about as much."]}, "run_times": {"this_property": ["The learned potential PET-OMat, first guess at the structure, which DFT may not use (8 atoms): 8 s on 4 vCPUs (AMD EPYC).", "The learned potential PET-OMat, screening and relaxations of candidate slabs, 3 runs (at most 96 atoms): from 22 s (1 face) to 66 s (8 faces) on 16 vCPUs (AMD EPYC), summing to 1.9 min.", "r²SCAN relaxation in a fixed cell, 4 runs (spin-polarised, cell with vacuum): from 48 s (24 atoms, 49 k-points, 4 steps) to 96 s (32 atoms, 35 k-points, 4 steps) on 16 vCPUs (AMD EPYC), summing to 4.7 min.", "r²SCAN single point, 4 runs (spin-polarised, cell with vacuum): from 57 s (24 atoms, 100 k-points) to 2.1 min (32 atoms, 70 k-points) on 16 vCPUs (AMD EPYC), summing to 5.7 min.", "r²SCAN single point, 3 runs (8 atoms, spin-polarised): from 1.7 min (1,500 k-points) to 2.8 min (1,680 k-points) on 4 vCPUs (AMD EPYC), summing to 6.3 min.", "Together these used 3.7 vCPU-hours.", "These runs were for 4 cuts of its faces together."]}}